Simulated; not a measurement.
{"formula": "FeHf5Te3", "space_group": "Pnma", "property": "relaxed structure and formation energy", "method": {"name": "r²SCAN", "program": "dft", "known_error": "On magnetic metals in our tests, it missed measured formation enthalpies by 0.08 eV per atom and volumes by 2% on average. Its competing phases and elements may have used any of our builds. Put on one zero, their energies agreed within 0.13 meV per atom in nine of ten, but about one magnetic run in fifty ended in another state."}, "notes": ["A learned potential took the relaxation's first steps, and DFT finished it. No distortion of lower symmetry was looked for, except any that an order of spins or orbitals brings, so the crystal may be unstable against one.", "The values with spin–orbit coupling rest on a further run, with no atom moved and the spins started along c. All the others leave it out.", "The hull is built from a list of measured and predicted phases of these elements, in the same method. Most of those were relaxed by a learned potential and then loosely by DFT, which in a few left the potential's cell as it was.", "In our tests the cohesive energies of 22 transition metals missed by 0.4 eV per atom on average, and a compound carries its elements' errors in proportion.", "The states at the Fermi level are averaged over about 0.1 eV.", "A label such as Hf1 counts that element's sites, in the structure's order.", "Our list of phases has no other structure of this formula, so none was compared.", "r²SCAN can give a metal moments that are too large, or that the real one lacks, and can choose the wrong order."], "caution": "Some of these results are doubtful; see the notes after them.", "values": {"formation_energy_eV_per_atom": -0.592, "energy_above_hull_meV_per_atom": 32, "cohesive_energy_eV_per_atom": 5.4, "band_gap_eV": 0.0, "states_at_fermi_level_per_eV_per_atom": 0.51, "unenhanced_sommerfeld_coefficient_mJ_per_K2_per_mol_of_atoms": 1.2, "density_g_per_cm3": 9.96, "volume_Å3_per_atom": 24.65, "magnetic_order": "ferromagnetic", "kind_of_order_is_decided_in_this_method": false, "net_moment_μB_per_formula_unit": 1.16, "formation_energy_with_spin_orbit_eV_per_atom": -0.591, "band_gap_with_spin_orbit_eV": 0.0, "states_at_fermi_level_with_spin_orbit_per_eV_per_atom": 0.52, "dimensions_of_bonding": 3, "is_polar": false, "nearest_neighbours_Å": {"Fe–Hf": 2.58, "Hf–Te": 2.89}, "neighbours": {"Fe": "9 Hf (7 at 2.58 to 2.73 and 2 at 3.18 to 3.30 Å)", "Hf1": "4 Te (1 at 2.94, 2 at 3.00 and 1 at 3.11 Å), 8 Hf at 3.12 to 3.69 Å and 1 Fe at 3.30 Å", "Hf2": "1 Fe at 2.58 Å, 4 Te (2 at 2.89 and 2 at 2.94 Å) and 8 Hf at 3.32 to 3.69 Å", "Hf3 and Hf4": "2 Fe at 2.61 to 2.65 Å (88 to 90° apart), 3 Te at 2.95 to 2.99 Å and 8 Hf at 3.05 to 3.69 Å", "Hf5": "3 Fe (2 at 2.73 and 1 at 3.18 Å), 1 Te at 2.99 Å and 10 Hf (8 at 3.02 to 3.19 and 2 at 3.69 Å)", "Te1": "5 Hf (3 at 2.99 and 2 at 3.00 Å)", "Te2": "4 Hf (2 at 2.89, 1 at 2.94 and 1 at 2.97 Å)", "Te3": "6 Hf at 2.94 to 3.11 Å"}, "shortest_distances_of_other_pairs_Å": {"Fe–Fe": 3.69}, "lowest_mixture_of_other_formulas": [{"formula": "Hf3Te2", "space_group": "I4/mmm", "share_of_atoms": 0.833, "formation_energy_eV_per_atom": -0.698, "structure_is_from": "the Materials Project"}, {"formula": "HfFe2", "space_group": "Fd-3m", "share_of_atoms": 0.167, "formation_energy_eV_per_atom": -0.256, "structure_is_from": "the Materials Project"}], "energy_above_that_mixture_meV_per_atom": 32}, "structure": {"cell": {"a": 18.055, "b": 3.688, "c": 13.326}, "sites": [["Fe", "4c", 0.1303, 0.25, 0.0244], ["Hf", "4c", 0.1226, 0.25, 0.7767], ["Hf", "4c", 0.2435, 0.25, 0.1425], ["Hf", "4c", 0.2884, 0.25, 0.4397], ["Hf", "4c", 0.4127, 0.25, 0.6542], ["Hf", "4c", 0.4573, 0.25, 0.4312], ["Te", "4c", -0.0003, 0.25, 0.2857], ["Te", "4c", 0.1498, 0.25, 0.5594], ["Te", "4c", 0.2936, 0.25, 0.8067]], "relaxed_in": "r²SCAN", "before_relaxation": {"source": "a calculated one from the Materials Project", "space_group": "Pnma", "cell": {"a": 18.011, "b": 3.672, "c": 13.315}, "sites": [["Fe", "4c", 0.1306, 0.25, 0.0235], ["Hf", "4c", 0.1223, 0.25, 0.7756], ["Hf", "4c", 0.2439, 0.25, 0.1412], ["Hf", "4c", 0.2883, 0.25, 0.4385], ["Hf", "4c", 0.4123, 0.25, 0.6531], ["Hf", "4c", 0.4574, 0.25, 0.4306], ["Te", "4c", 0.0006, 0.25, 0.2859], ["Te", "4c", 0.149, 0.25, 0.5581], ["Te", "4c", 0.2933, 0.25, 0.8054]]}}, "notes_on_the_results": {"notes": ["Through its 1 to 4 Te, each Hf shares edges with 0 to 5 Hf, and corners with 4 to 11 Hf (Hf–Te–Hf 63 to 141°). That count leaves out Fe.", "The formation energy is relative to ferromagnetic bcc Fe, hcp Hf and trigonal Te.", "The relaxed crystal is itself among the listed phases, one from the Materials Project, and the Materials Project or the COD lists a sample in its space group.", "The magnetic order is undecided, since the lowest states are too close to rank with confidence."]}, "run_times": {"relaxation_and_ground_state": ["The learned potential PET-OMat, first guess at the structure, which DFT may not use (36 atoms): 12 s on 4 vCPUs (Intel Xeon).", "r²SCAN single point (36 atoms, 10 k-points, spin-polarised): 98 s on 4 vCPUs (AMD EPYC).", "r²SCAN single point, 22 runs: from 28 s (36 atoms, 72 k-points, light settings) to 8.2 min (144 atoms, 16 k-points, spin-polarised, light settings) on 16 vCPUs (AMD EPYC), summing to 66 min.", "r²SCAN relaxation, 4 runs: from 1.7 min (36 atoms, 40 k-points, 8 steps) to 9.5 min (36 atoms, 120 k-points, spin-polarised, 5 steps) on 16 vCPUs (AMD EPYC), summing to 23 min.", "r²SCAN single point with band energies (36 atoms, 120 k-points, bands at 72 k-points, spin-polarised): 4.4 min on 16 vCPUs (AMD EPYC).", "r²SCAN single point with density of states (36 atoms, 24 k-points, 192-point k-mesh for the density of states, spin-polarised): 2.0 min on 16 vCPUs (AMD EPYC).", "r²SCAN+SOC single point with density of states (36 atoms, 24 k-points, 192-point k-mesh for the density of states): 8.6 min on 16 vCPUs (AMD EPYC).", "Together these used 28 vCPU-hours."]}}